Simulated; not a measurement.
{"formula": "Pd3Au2Bi", "space_group": "Cmmm", "property": "Mössbauer parameters", "of": {"nucleus": "197Au"}, "method": {"name": "r²SCAN", "program": "dft", "known_error": "Those of linear gold(I) were 11 to 38% too small, and those of square-planar gold(III) up to 1.9 mm/s off, most of all where the measured one is near zero."}, "notes": ["Spin–orbit coupling is left out, which can move the gradients at and beside Au and Bi. In our tests it moved some heavy elements' by next to nothing, and Bi's in Bi₂Se₃ by over half."], "caution": "The crystal's structure or ground state is in some doubt; see the notes after the results.", "values": {"sites": {"Au": {"isomer_shift_mm_per_s": null, "quadrupole_splitting_mm_per_s": -0.85, "Vzz_1e21_V_per_m2": -7.94, "asymmetry": 0.26, "Vzz_axis": "along c"}}}, "structure": {"cell": {"a": 4.194, "b": 12.58, "c": 3.98}, "sites": [["Pd", "2a", 0, 0, 0], ["Pd", "4i", 0, 0.3324, 0], ["Au", "4j", 0, 0.1735, 0.5], ["Bi", "2c", 0.5, 0, 0.5]], "relaxed_in": "r²SCAN", "starting_structure": "a calculated one from the Alexandria database"}, "ground_state": {"method": "r²SCAN", "program": "dft", "energy_above_hull_meV_per_atom": 34, "magnetic_order": "none"}, "notes_on_the_results": {"notes": ["The parameters are for atoms at rest. Velocities are for the γ ray of 77.3 keV. The splitting has the sign of eQVzz, for the ground level's tabulated quadrupole moment Q of +547 mb (Stone, IAEA, INDC(NDS)-0833, 2021).", "At Au the isomer shift comes out as +0.73 mm/s.", "By Löwdin's projections in the DFT code, Au's d orbitals hold 9.74 electrons, and dxy + dx²−y² − (dxz + dyz)/2 − dz² is −0.02, with z along the axis of Vzz. These counts move charge from anions to cations, so they compare only between sites with like neighbours, and to about 0.03 electron. A positive imbalance makes Vzz more positive, but uneven p orbitals, which aren't counted, often outweigh it.", "The isomer shift is against a source in Pt, from the density at the nucleus by a straight line that is fitted to the measured shifts of 12 sites. It misses those by nearly a fifth of their range, so the shift isn't given as a value.", "The remaining notes are on the crystal's structure and ground state.", "Another structure of this formula, one from Alexandria in space group P-3m1, lies 12 meV per atom below the crystal."]}, "run_times": {"this_property": ["r²SCAN single point with electric field gradients (6 atoms, 3,900 k-points): 2.4 min on 4 vCPUs (Intel Xeon).", "r²SCAN single point with electric field gradients on a coarser k-mesh as a check (6 atoms, 1,650 k-points): 41 s on 4 vCPUs (Intel Xeon).", "r²SCAN single point (6 atoms, 864 k-points): 35 s on 4 vCPUs (Intel Xeon).", "Together these used 15 vCPU-minutes."]}}